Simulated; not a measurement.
{"series": "A molecule breaks one of a surface atom's bonds (the etchant: H₂; the proton's relay: none; the surface: Ge(110), with one H on each top Ge atom; the site: 1; the atom's end groups: H; the atom's bonds to the solid: 3; the kind of bond: one to the solid)", "what_changes": "the bond", "about": "These values are gathered from the members' own records, and the series may have further members that aren't given here. A pair of members is compared in the methods that have both. The methods disagree on it if two put it in opposite orders, each by more than any stated margin, and it's otherwise too close to tell if one is within that margin. Signs are counted likewise. A percentage is null where the mean size is within the margin. Agreement between methods doesn't show that they're right.", "quantities": [{"quantity": "the barrier from the lowest earlier minimum on the surface to the saddle, in eV", "methods_and_checks": ["Plane-wave PAW DFT on slabs in VASP 6.6.1, with no zero-point terms. A learned potential proposed the structures, r²SCAN+rVV10 converged them, and any other method is a single point on those. Where 17 saddles from the same search were set against experiments, mostly for small molecules on silicon and metals, r²SCAN+rVV10's energy from the gas was off by 0.38 eV on average (70% of their mean size), and too low in 16. Against seven measured activation energies of eliminations from silanes, halodisilanes and germanes in the gas, r²SCAN+rVV10 with zero-point terms was off by 0.18 eV on average (8%), and missed our mark on the changes between like reactions (0.28 eV off, or about 100% of their mean size). On those molecules ωB97M-V (7%) and CCSD(T) (5%) met our marks. The highest step of one atom's removal didn't predict the measured activation energies of eight whole etches of Si and SiO₂, and missed our mark. Three of those, all by halogens or their atoms, had a stage for which no path to a stable product was found, and the other five were off by 0.8 eV on average (about 80%). These checks, and any counts of repeated searches, are from calculations in our DFT code, another code. The quickest 26 of 28 steps that were searched afresh in both codes had the same sort of outcome, though in one a search found only a part of the path. Their r²SCAN+rVV10 barriers and other energies differed by a mean 0.018 eV (under 2%), and by at most 0.05 eV but for two reaction energies (0.13 and 0.28 eV), whose searches probably found different products. The other 2 weren't compared. RPBE has no dispersion term, so can put a state that dispersion binds, as it does a large adsorbed molecule, far too high. The methods' agreement is therefore also counted without it. A value “on a cluster” is a hybrid's on the slab, corrected to the named method on a cluster that is cut from it, and so isn't independent of that hybrid's."], "members": [{"member": "to *Ge (a back bond)", "r²SCAN+rVV10": 2.57, "HSE06-D3(BJ)": 2.55, "rev-vdW-DF2": 2.3, "RPBE": 2.4, "ωB97M-V on a cluster": 2.67}, {"member": "to *GeH (a chain bond)", "r²SCAN+rVV10": 2.87, "CCSD(T) on a cluster": 3.16, "HSE06-D3(BJ)": 2.86, "rev-vdW-DF2": 2.7, "RPBE": 2.93, "ωB97M-V on a cluster": 3.0}], "agreement": {"margin": 0.03, "all methods but RPBE and ωB97M-V on a cluster and CCSD(T) on a cluster": {"on_each_member's_sign": {"agree": 2, "disagree": 0}, "on_each_pair's_order": {"agree": 1, "disagree": 0}}, "all methods": {"on_each_member's_sign": {"agree": 2, "disagree": 0}, "on_each_pair's_order": {"agree": 1, "disagree": 0}}, "HSE06-D3(BJ) against r²SCAN+rVV10": {"on_each_member's_sign": {"agree": 2, "disagree": 0}, "on_each_pair's_order": {"agree": 1, "disagree": 0}, "mean_difference": -0.015, "mean_absolute_difference_as_percent_of_the_mean_size": 0.6, "mean_absolute_difference_in_changes_between_members_as_percent_of_their_mean_size": 3.3}, "rev-vdW-DF2 against r²SCAN+rVV10": {"on_each_member's_sign": {"agree": 2, "disagree": 0}, "on_each_pair's_order": {"agree": 1, "disagree": 0}, "mean_difference": -0.22, "mean_absolute_difference_as_percent_of_the_mean_size": 8.1, "mean_absolute_difference_in_changes_between_members_as_percent_of_their_mean_size": 33.3}, "RPBE against r²SCAN+rVV10": {"on_each_member's_sign": {"agree": 2, "disagree": 0}, "on_each_pair's_order": {"agree": 1, "disagree": 0}, "mean_difference": -0.055, "mean_absolute_difference_as_percent_of_the_mean_size": 4.2, "mean_absolute_difference_in_changes_between_members_as_percent_of_their_mean_size": 76.7}, "ωB97M-V on a cluster against r²SCAN+rVV10": {"on_each_member's_sign": {"agree": 2, "disagree": 0}, "on_each_pair's_order": {"agree": 1, "disagree": 0}, "mean_difference": 0.115, "mean_absolute_difference_as_percent_of_the_mean_size": 4.2, "mean_absolute_difference_in_changes_between_members_as_percent_of_their_mean_size": 10.0}}}, {"quantity": "the largest rise on the whole way from the reactants to the products, any desorption included, in eV", "methods_and_checks": ["Plane-wave PAW DFT on slabs in VASP 6.6.1, with no zero-point terms. A learned potential proposed the structures, r²SCAN+rVV10 converged them, and any other method is a single point on those. Where 17 saddles from the same search were set against experiments, mostly for small molecules on silicon and metals, r²SCAN+rVV10's energy from the gas was off by 0.38 eV on average (70% of their mean size), and too low in 16. Against seven measured activation energies of eliminations from silanes, halodisilanes and germanes in the gas, r²SCAN+rVV10 with zero-point terms was off by 0.18 eV on average (8%), and missed our mark on the changes between like reactions (0.28 eV off, or about 100% of their mean size). On those molecules ωB97M-V (7%) and CCSD(T) (5%) met our marks. The highest step of one atom's removal didn't predict the measured activation energies of eight whole etches of Si and SiO₂, and missed our mark. Three of those, all by halogens or their atoms, had a stage for which no path to a stable product was found, and the other five were off by 0.8 eV on average (about 80%). These checks, and any counts of repeated searches, are from calculations in our DFT code, another code. The quickest 26 of 28 steps that were searched afresh in both codes had the same sort of outcome, though in one a search found only a part of the path. Their r²SCAN+rVV10 barriers and other energies differed by a mean 0.018 eV (under 2%), and by at most 0.05 eV but for two reaction energies (0.13 and 0.28 eV), whose searches probably found different products. The other 2 weren't compared. RPBE has no dispersion term, so can put a state that dispersion binds, as it does a large adsorbed molecule, far too high. The methods' agreement is therefore also counted without it. A value “on a cluster” is a hybrid's on the slab, corrected to the named method on a cluster that is cut from it, and so isn't independent of that hybrid's."], "members": [{"member": "to *Ge (a back bond)", "r²SCAN+rVV10": 2.57, "HSE06-D3(BJ)": 2.55, "rev-vdW-DF2": 2.3, "RPBE": 2.4, "ωB97M-V on a cluster": 2.67}, {"member": "to *GeH (a chain bond)", "r²SCAN+rVV10": 2.87, "CCSD(T) on a cluster": 3.16, "HSE06-D3(BJ)": 2.86, "rev-vdW-DF2": 2.7, "RPBE": 2.93, "ωB97M-V on a cluster": 3.0}], "agreement": {"margin": 0.03, "all methods but RPBE and ωB97M-V on a cluster and CCSD(T) on a cluster": {"on_each_member's_sign": {"agree": 2, "disagree": 0}, "on_each_pair's_order": {"agree": 1, "disagree": 0}}, "all methods": {"on_each_member's_sign": {"agree": 2, "disagree": 0}, "on_each_pair's_order": {"agree": 1, "disagree": 0}}, "HSE06-D3(BJ) against r²SCAN+rVV10": {"on_each_member's_sign": {"agree": 2, "disagree": 0}, "on_each_pair's_order": {"agree": 1, "disagree": 0}, "mean_difference": -0.015, "mean_absolute_difference_as_percent_of_the_mean_size": 0.6, "mean_absolute_difference_in_changes_between_members_as_percent_of_their_mean_size": 3.3}, "rev-vdW-DF2 against r²SCAN+rVV10": {"on_each_member's_sign": {"agree": 2, "disagree": 0}, "on_each_pair's_order": {"agree": 1, "disagree": 0}, "mean_difference": -0.22, "mean_absolute_difference_as_percent_of_the_mean_size": 8.1, "mean_absolute_difference_in_changes_between_members_as_percent_of_their_mean_size": 33.3}, "RPBE against r²SCAN+rVV10": {"on_each_member's_sign": {"agree": 2, "disagree": 0}, "on_each_pair's_order": {"agree": 1, "disagree": 0}, "mean_difference": -0.055, "mean_absolute_difference_as_percent_of_the_mean_size": 4.2, "mean_absolute_difference_in_changes_between_members_as_percent_of_their_mean_size": 76.7}, "ωB97M-V on a cluster against r²SCAN+rVV10": {"on_each_member's_sign": {"agree": 2, "disagree": 0}, "on_each_pair's_order": {"agree": 1, "disagree": 0}, "mean_difference": 0.115, "mean_absolute_difference_as_percent_of_the_mean_size": 4.2, "mean_absolute_difference_in_changes_between_members_as_percent_of_their_mean_size": 10.0}}}, {"quantity": "the saddle's energy from the gas, in eV", "methods_and_checks": ["Plane-wave PAW DFT on slabs in VASP 6.6.1, with no zero-point terms. A learned potential proposed the structures, r²SCAN+rVV10 converged them, and any other method is a single point on those. Where 17 saddles from the same search were set against experiments, mostly for small molecules on silicon and metals, r²SCAN+rVV10's energy from the gas was off by 0.38 eV on average (70% of their mean size), and too low in 16. Against seven measured activation energies of eliminations from silanes, halodisilanes and germanes in the gas, r²SCAN+rVV10 with zero-point terms was off by 0.18 eV on average (8%), and missed our mark on the changes between like reactions (0.28 eV off, or about 100% of their mean size). On those molecules ωB97M-V (7%) and CCSD(T) (5%) met our marks. The highest step of one atom's removal didn't predict the measured activation energies of eight whole etches of Si and SiO₂, and missed our mark. Three of those, all by halogens or their atoms, had a stage for which no path to a stable product was found, and the other five were off by 0.8 eV on average (about 80%). These checks, and any counts of repeated searches, are from calculations in our DFT code, another code. The quickest 26 of 28 steps that were searched afresh in both codes had the same sort of outcome, though in one a search found only a part of the path. Their r²SCAN+rVV10 barriers and other energies differed by a mean 0.018 eV (under 2%), and by at most 0.05 eV but for two reaction energies (0.13 and 0.28 eV), whose searches probably found different products. The other 2 weren't compared. RPBE has no dispersion term, so can put a state that dispersion binds, as it does a large adsorbed molecule, far too high. The methods' agreement is therefore also counted without it. A value “on a cluster” is a hybrid's on the slab, corrected to the named method on a cluster that is cut from it, and so isn't independent of that hybrid's."], "members": [{"member": "to *Ge (a back bond)", "r²SCAN+rVV10": 2.54, "HSE06-D3(BJ)": 2.5, "rev-vdW-DF2": 2.27, "RPBE": 2.41, "ωB97M-V on a cluster": 2.62}, {"member": "to *GeH (a chain bond)", "r²SCAN+rVV10": 2.84, "CCSD(T) on a cluster": 3.12, "HSE06-D3(BJ)": 2.81, "rev-vdW-DF2": 2.66, "RPBE": 2.95, "ωB97M-V on a cluster": 2.96}], "agreement": {"margin": 0.03, "all methods but RPBE and ωB97M-V on a cluster and CCSD(T) on a cluster": {"on_each_member's_sign": {"agree": 2, "disagree": 0}, "on_each_pair's_order": {"agree": 1, "disagree": 0}}, "all methods": {"on_each_member's_sign": {"agree": 2, "disagree": 0}, "on_each_pair's_order": {"agree": 1, "disagree": 0}}, "HSE06-D3(BJ) against r²SCAN+rVV10": {"on_each_member's_sign": {"agree": 2, "disagree": 0}, "on_each_pair's_order": {"agree": 1, "disagree": 0}, "mean_difference": -0.035, "mean_absolute_difference_as_percent_of_the_mean_size": 1.3, "mean_absolute_difference_in_changes_between_members_as_percent_of_their_mean_size": 3.3}, "rev-vdW-DF2 against r²SCAN+rVV10": {"on_each_member's_sign": {"agree": 2, "disagree": 0}, "on_each_pair's_order": {"agree": 1, "disagree": 0}, "mean_difference": -0.225, "mean_absolute_difference_as_percent_of_the_mean_size": 8.4, "mean_absolute_difference_in_changes_between_members_as_percent_of_their_mean_size": 30.0}, "RPBE against r²SCAN+rVV10": {"on_each_member's_sign": {"agree": 2, "disagree": 0}, "on_each_pair's_order": {"agree": 1, "disagree": 0}, "mean_difference": -0.01, "mean_absolute_difference_as_percent_of_the_mean_size": 4.5, "mean_absolute_difference_in_changes_between_members_as_percent_of_their_mean_size": 80.0}, "ωB97M-V on a cluster against r²SCAN+rVV10": {"on_each_member's_sign": {"agree": 2, "disagree": 0}, "on_each_pair's_order": {"agree": 1, "disagree": 0}, "mean_difference": 0.1, "mean_absolute_difference_as_percent_of_the_mean_size": 3.7, "mean_absolute_difference_in_changes_between_members_as_percent_of_their_mean_size": 13.3}}}, {"quantity": "the adsorption energy, in eV", "methods_and_checks": ["Plane-wave PAW DFT on slabs in VASP 6.6.1, with no zero-point terms. A learned potential proposed the structures, r²SCAN+rVV10 converged them, and any other method is a single point on those. Where 17 saddles from the same search were set against experiments, mostly for small molecules on silicon and metals, r²SCAN+rVV10's energy from the gas was off by 0.38 eV on average (70% of their mean size), and too low in 16. Against seven measured activation energies of eliminations from silanes, halodisilanes and germanes in the gas, r²SCAN+rVV10 with zero-point terms was off by 0.18 eV on average (8%), and missed our mark on the changes between like reactions (0.28 eV off, or about 100% of their mean size). On those molecules ωB97M-V (7%) and CCSD(T) (5%) met our marks. The highest step of one atom's removal didn't predict the measured activation energies of eight whole etches of Si and SiO₂, and missed our mark. Three of those, all by halogens or their atoms, had a stage for which no path to a stable product was found, and the other five were off by 0.8 eV on average (about 80%). These checks, and any counts of repeated searches, are from calculations in our DFT code, another code. The quickest 26 of 28 steps that were searched afresh in both codes had the same sort of outcome, though in one a search found only a part of the path. Their r²SCAN+rVV10 barriers and other energies differed by a mean 0.018 eV (under 2%), and by at most 0.05 eV but for two reaction energies (0.13 and 0.28 eV), whose searches probably found different products. The other 2 weren't compared. RPBE has no dispersion term, so can put a state that dispersion binds, as it does a large adsorbed molecule, far too high. The methods' agreement is therefore also counted without it. A value “on a cluster” is a hybrid's on the slab, corrected to the named method on a cluster that is cut from it, and so isn't independent of that hybrid's."], "members": [{"member": "to *Ge (a back bond)", "r²SCAN+rVV10": -0.03, "HSE06-D3(BJ)": -0.05, "rev-vdW-DF2": -0.04, "RPBE": 0.02, "ωB97M-V on a cluster": -0.04}, {"member": "to *GeH (a chain bond)", "r²SCAN+rVV10": -0.03, "CCSD(T) on a cluster": -0.04, "HSE06-D3(BJ)": -0.05, "rev-vdW-DF2": -0.04, "RPBE": 0.01, "ωB97M-V on a cluster": -0.04}], "agreement": {"margin": 0.03, "all methods but RPBE and ωB97M-V on a cluster and CCSD(T) on a cluster": {"on_each_member's_sign": {"agree": 0, "disagree": 0, "too_close_to_tell": 2}, "on_each_pair's_order": {"agree": 0, "disagree": 0, "too_close_to_tell": 1}}, "all methods": {"on_each_member's_sign": {"agree": 0, "disagree": 0, "too_close_to_tell": 2}, "on_each_pair's_order": {"agree": 0, "disagree": 0, "too_close_to_tell": 1}}, "HSE06-D3(BJ) against r²SCAN+rVV10": {"on_each_member's_sign": {"agree": 0, "disagree": 0, "too_close_to_tell": 2}, "on_each_pair's_order": {"agree": 0, "disagree": 0, "too_close_to_tell": 1}, "mean_difference": -0.02, "mean_absolute_difference_as_percent_of_the_mean_size": null, "mean_absolute_difference_in_changes_between_members_as_percent_of_their_mean_size": null}, "rev-vdW-DF2 against r²SCAN+rVV10": {"on_each_member's_sign": {"agree": 0, "disagree": 0, "too_close_to_tell": 2}, "on_each_pair's_order": {"agree": 0, "disagree": 0, "too_close_to_tell": 1}, "mean_difference": -0.01, "mean_absolute_difference_as_percent_of_the_mean_size": null, "mean_absolute_difference_in_changes_between_members_as_percent_of_their_mean_size": null}, "RPBE against r²SCAN+rVV10": {"on_each_member's_sign": {"agree": 0, "disagree": 0, "too_close_to_tell": 2}, "on_each_pair's_order": {"agree": 0, "disagree": 0, "too_close_to_tell": 1}, "mean_difference": 0.045, "mean_absolute_difference_as_percent_of_the_mean_size": null, "mean_absolute_difference_in_changes_between_members_as_percent_of_their_mean_size": null}, "ωB97M-V on a cluster against r²SCAN+rVV10": {"on_each_member's_sign": {"agree": 0, "disagree": 0, "too_close_to_tell": 2}, "on_each_pair's_order": {"agree": 0, "disagree": 0, "too_close_to_tell": 1}, "mean_difference": -0.01, "mean_absolute_difference_as_percent_of_the_mean_size": null, "mean_absolute_difference_in_changes_between_members_as_percent_of_their_mean_size": null}}}, {"quantity": "the reaction energy, in eV", "methods_and_checks": ["Plane-wave PAW DFT on slabs in VASP 6.6.1, with no zero-point terms. A learned potential proposed the structures, r²SCAN+rVV10 converged them, and any other method is a single point on those. Where 17 saddles from the same search were set against experiments, mostly for small molecules on silicon and metals, r²SCAN+rVV10's energy from the gas was off by 0.38 eV on average (70% of their mean size), and too low in 16. Against seven measured activation energies of eliminations from silanes, halodisilanes and germanes in the gas, r²SCAN+rVV10 with zero-point terms was off by 0.18 eV on average (8%), and missed our mark on the changes between like reactions (0.28 eV off, or about 100% of their mean size). On those molecules ωB97M-V (7%) and CCSD(T) (5%) met our marks. The highest step of one atom's removal didn't predict the measured activation energies of eight whole etches of Si and SiO₂, and missed our mark. Three of those, all by halogens or their atoms, had a stage for which no path to a stable product was found, and the other five were off by 0.8 eV on average (about 80%). These checks, and any counts of repeated searches, are from calculations in our DFT code, another code. The quickest 26 of 28 steps that were searched afresh in both codes had the same sort of outcome, though in one a search found only a part of the path. Their r²SCAN+rVV10 barriers and other energies differed by a mean 0.018 eV (under 2%), and by at most 0.05 eV but for two reaction energies (0.13 and 0.28 eV), whose searches probably found different products. The other 2 weren't compared. RPBE has no dispersion term, so can put a state that dispersion binds, as it does a large adsorbed molecule, far too high. The methods' agreement is therefore also counted without it. A value “on a cluster” is a hybrid's on the slab, corrected to the named method on a cluster that is cut from it, and so isn't independent of that hybrid's."], "members": [{"member": "to *Ge (a back bond)", "r²SCAN+rVV10": 0.61, "HSE06-D3(BJ)": 0.62, "rev-vdW-DF2": 0.61, "RPBE": 0.66, "ωB97M-V on a cluster": 0.57}, {"member": "to *GeH (a chain bond)", "r²SCAN+rVV10": 0.94, "CCSD(T) on a cluster": 0.91, "HSE06-D3(BJ)": 0.89, "rev-vdW-DF2": 1.0, "RPBE": 1.27, "ωB97M-V on a cluster": 0.83}], "agreement": {"margin": 0.03, "all methods but RPBE and ωB97M-V on a cluster and CCSD(T) on a cluster": {"on_each_member's_sign": {"agree": 2, "disagree": 0}, "on_each_pair's_order": {"agree": 1, "disagree": 0}}, "all methods": {"on_each_member's_sign": {"agree": 2, "disagree": 0}, "on_each_pair's_order": {"agree": 1, "disagree": 0}}, "HSE06-D3(BJ) against r²SCAN+rVV10": {"on_each_member's_sign": {"agree": 2, "disagree": 0}, "on_each_pair's_order": {"agree": 1, "disagree": 0}, "mean_difference": -0.02, "mean_absolute_difference_as_percent_of_the_mean_size": 3.9, "mean_absolute_difference_in_changes_between_members_as_percent_of_their_mean_size": 18.2}, "rev-vdW-DF2 against r²SCAN+rVV10": {"on_each_member's_sign": {"agree": 2, "disagree": 0}, "on_each_pair's_order": {"agree": 1, "disagree": 0}, "mean_difference": 0.03, "mean_absolute_difference_as_percent_of_the_mean_size": 3.9, "mean_absolute_difference_in_changes_between_members_as_percent_of_their_mean_size": 18.2}, "RPBE against r²SCAN+rVV10": {"on_each_member's_sign": {"agree": 2, "disagree": 0}, "on_each_pair's_order": {"agree": 1, "disagree": 0}, "mean_difference": 0.19, "mean_absolute_difference_as_percent_of_the_mean_size": 24.5, "mean_absolute_difference_in_changes_between_members_as_percent_of_their_mean_size": 84.8}, "ωB97M-V on a cluster against r²SCAN+rVV10": {"on_each_member's_sign": {"agree": 2, "disagree": 0}, "on_each_pair's_order": {"agree": 1, "disagree": 0}, "mean_difference": -0.075, "mean_absolute_difference_as_percent_of_the_mean_size": 9.7, "mean_absolute_difference_in_changes_between_members_as_percent_of_their_mean_size": 21.2}}}]}